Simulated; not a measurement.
{"formula": "Rb2PbBe2F8", "space_group": "R-3m", "property": "relaxed structure and formation energy", "method": {"name": "r²SCAN", "program": "dft", "known_error": "On oxides and halides in our tests, it missed measured formation enthalpies by 0.07 eV per atom and volumes by 1% on average. Its competing phases and elements may have used any of our builds. Put on one zero, their energies agreed within 0.13 meV per atom in nine of ten, but about one magnetic run in fifty ended in another state."}, "notes": ["A learned potential took the relaxation's first steps, and DFT finished it. No distortion of lower symmetry was looked for, except any that an order of spins or orbitals brings, so the crystal may be unstable against one.", "The values with spin–orbit coupling rest on a further run, with no atom moved. All the others leave it out. In our tests on four compounds of Pb, formation energies lay 0.12 eV per atom below measured enthalpies on average without the coupling, and 0.03 below with it.", "The hull is built from a list of measured and predicted phases of these elements, in the same method. Most of those were relaxed by a learned potential and then loosely by DFT, which in a few left the potential's cell as it was.", "Without spin–orbit coupling, which lowers free atoms of Tl, Pb, Bi and Po, the cohesive energy is too high.", "A label such as F1 counts that element's sites, in the structure's order.", "The formation energy is relative to bcc Rb, fcc Pb, hcp Be and F₂ molecules.", "Without spin–orbit coupling, the gap in r²SCAN of a halide of Tl or Pb is typically about 10% too narrow.", "With spin–orbit coupling a gap in r²SCAN is usually too narrow, so it needn't be nearer the real one than the gap without."], "structure": {"cell": {"a": 5.496, "c": 21.408}, "sites": [["Rb", "6c", 0, 0, 0.202], ["Pb", "3a", 0, 0, 0], ["Be", "6c", 0, 0, 0.3983], ["F", "6c", 0, 0, 0.327], ["F", "18h", 0.1544, 0.8456, 0.5771]], "relaxed_in": "r²SCAN", "before_relaxation": {"source": "a calculated one, made by putting other elements into a structure from the Materials Project or the Crystallography Open Database and relaxing it with the learned potential PET-OMat", "space_group": "R-3m", "cell": {"a": 5.62, "c": 21.734}, "sites": [["Rb", "6c", 0, 0, 0.2034], ["Pb", "3a", 0, 0, 0], ["Be", "6c", 0, 0, 0.3974], ["F", "6c", 0, 0, 0.3265], ["F", "18h", 0.1537, 0.8463, 0.5782]]}}, "values": {"formation_energy_eV_per_atom": -3.197, "energy_above_hull_meV_per_atom": 0, "cohesive_energy_eV_per_atom": 4.65, "band_gap_eV": 6.17, "gap_is_direct": false, "least_direct_gap_eV": 6.24, "density_g_per_cm3": 4.88, "volume_Å3_per_atom": 14.36, "magnetic_order": "none", "formation_energy_with_spin_orbit_eV_per_atom": -3.166, "band_gap_with_spin_orbit_eV": 5.45, "least_direct_gap_with_spin_orbit_eV": 5.52, "dimensions_of_bonding": 3, "is_polar": false, "nearest_neighbours_Å": {"Be–F": 1.53, "Pb–F": 2.56, "Rb–F": 2.68}, "neighbours": {"Rb": "10 F (1 at 2.68, 6 at 2.89 and 3 at 2.95 Å)", "Pb": "6 F at 2.56 Å", "Be": "4 F (1 at 1.53 and 3 at 1.56 Å) [BeF₄ tetrahedron]", "F1": "1 Be at 1.53 Å and 1 Rb at 2.68 Å", "F2": "1 Be at 1.56 Å, 1 Pb at 2.56 Å and 3 Rb (2 at 2.89 and 1 at 2.95 Å)"}, "shortest_distances_of_other_pairs_Å": {"Pb–Be": 3.46, "Rb–Be": 3.48, "Rb–Rb": 3.52}, "lowest_mixture_of_other_formulas": [{"formula": "Rb2BeF4", "space_group": "Pnma", "share_of_atoms": 0.538, "formation_energy_eV_per_atom": -3.31, "structure_is_from": "the Materials Project"}, {"formula": "PbBeF4", "space_group": "P2_1/c", "share_of_atoms": 0.462, "formation_energy_eV_per_atom": -3.066, "structure_is_by_analogy": true}], "energy_above_that_mixture_meV_per_atom": 0}, "notes_on_the_results": {"notes": ["Through its 6 F, Pb shares corners with 6 Be. Through its 4 F, Be shares corners with 3 Pb. That count leaves out Rb.", "Another structure of this formula, one built by analogy with a form of K₂PbBe₂F₈, in space group Cm, lies 4 meV per atom below the crystal, which counts as a tie, and has nearly the same volume.", "No moments survive from a start with parallel spins.", "The band gap is indirect, from a point near k = (0.35, 0.35, 0) to the zone-boundary point k = (0.5, 0, 0.5). The least direct gap lies at the zone-boundary point k = (0.5, 0, 0.5). Here k is in the reciprocal axes of the conventional cell."]}, "run_times": {"relaxation_and_ground_state": ["The learned potential PET-MAD, first guess at the structure, which DFT may not use (13 atoms): 13 s on 4 vCPUs (Intel Xeon).", "r²SCAN single point, 2 runs (13 atoms): 7 s (36 k-points) and 8 s (4×4×4 k-mesh, spin-polarised) on 4 vCPUs (Intel Xeon).", "r²SCAN relaxation (13 atoms, 4×4×4 k-mesh, 6 steps): 14 s on 4 vCPUs (Intel Xeon).", "r²SCAN relaxation (13 atoms, 196 k-points, 2 steps): 4 s on 16 vCPUs (Intel Xeon).", "r²SCAN single point with band energies, 3 runs (13 atoms, 108 k-points): from 9 s (bands at 22 k-points) to 13 s (bands at 52 k-points) on 4 vCPUs (Intel Xeon), summing to 32 s.", "r²SCAN+SOC single point with band energies, 2 runs (13 atoms, 36 k-points): 7 s (bands at 11 k-points) and 7 s (with a search for the band edges over many further k-points) on 16 vCPUs (Intel Xeon).", "Together these used 9.7 vCPU-minutes."]}}